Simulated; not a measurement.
{"formula": "CaFeSi2O6", "space_group": "C2/c", "property": "the elastic constants, and the bulk, shear and Young's moduli", "method": {"name": "small strains, starting from the crystal as relaxed in r²SCAN+D4", "program": "our DFT code", "run_in": "r²SCAN+D4", "as_run": ["Our DFT code strained the relaxed crystal, in r²SCAN+D4."], "in_general": "The cell is strained slightly along each independent direction, its atoms are relaxed, and the elastic constants are read from the stresses, in the ground state's own method and magnetic order. The moduli are Hill's means for a dense polycrystal at 0 K. They say how a perfect crystal gives at first, and nothing of when it yields or breaks. Our DFT code, VASP or ABINIT gives the forces and stresses, and our own scripts fit the constants to them. Outside our DFT code they also relax the atoms, and they correct VASP's stress for its cutoff."}, "notes": ["Our DFT code strained the relaxed crystal, in r²SCAN+D4."], "caution": "Some of these results are doubtful; see the notes after them.", "values": {"bulk_modulus_in_GPa": null, "shear_modulus_in_GPa": null, "Young's_modulus_in_GPa": null}, "structure": {"cell": {"a": 9.825, "b": 8.956, "c": 5.219, "beta": 104.28}, "sites": [["Ca", "4e", 0, 0.1992, 0.25], ["Fe", "4e", 0, 0.5892, 0.25], ["Si", "8f", 0.2115, 0.0936, 0.7676], ["O", "8f", 0.1202, 0.408, 0.1541], ["O", "8f", 0.1358, 0.2482, 0.6754], ["O", "8f", 0.1491, 0.0213, 0.0099]], "relaxed_in": "r²SCAN+D4", "starting_structure": "a measured one from the Crystallography Open Database"}, "notes_on_the_results": {"notes": ["Stiffness: no reliable result. By the program dftd4, D4's coefficients change steeply with the strain, as they do at a step in that term, so the stresses give no reliable elastic constants.", "A linear fit to the stresses all the same gives, in GPa, C₁₁ = 223, C₁₂ = 75.3, C₁₃ = 53.7, C₂₂ = 127, C₂₃ = 17.7, C₃₃ = 212, C₄₄ = 65.6, C₅₅ = 47.5, C₆₆ = 44.5, C₁₅ = 15.0, C₂₅ = 10.7, C₃₅ = 23.3, C₄₆ = −6.6 (atoms relaxed under strains of about 1%, x along a and y in the plane of a and b, averaged over magnetic domains). Hill's mean of those gives a bulk modulus of 87.7 GPa and a shear modulus of 56.0 GPa. These numbers may be far off, and don't count as results."]}, "run_times": {"this_calculation": ["Our DFT code, r²SCAN+D4 relaxation in a fixed cell for the elastic constants, 13 runs (40 atoms, 48 k-points, spin-polarised): from 2.0 min (2 steps) to 14 min (17 steps) on 16 vCPUs, summing to 60 min.", "dftd4, D4 dispersion coefficients under strain (40 atoms): 5 s on 4 vCPUs (Intel Xeon).", "Together these used 16 vCPU-hours."]}}